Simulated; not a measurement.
{"formula": "Nb2Co5ZnB2", "space_group": "P4/mbm", "property": "electric field gradients and quadrupole couplings", "method": {"name": "r²SCAN", "program": "dft", "known_error": "In our tests on 74 crystals, none a known magnet or with a U, 83 quadrupole couplings lay typically 10% from the measured ones, but small ones can be far off, and in four salts with nearly degenerate d orbitals Fe's Mössbauer splittings were mostly 1.6 to 3 times too large."}, "notes": ["The gradients are for atoms at rest. Vzz is the tensor's principal value of largest size. A coupling is the size of eQVzz/h, for the isotope's tabulated quadrupole moment Q (Stone, IAEA, INDC(NDS)-0833, 2021). A site's number counts its element's sites in the structure's order.", "At Nb, Co1, Co2 and Zn, a coarser mesh of k-points may change the gradient by up to a quarter, or by 0.04 × 10²¹ V/m² where it is small.", "The gradients are those of the magnetic state, whose order, uneven filling of the orbitals or slight distortion can give a site a gradient or an asymmetry that the structure's symmetry forbids. Where it makes a site's atoms differ, the largest is given. An NQR line leaves out the hyperfine field of that order, which would split it.", "The remaining notes are on the crystal's structure and ground state.", "r²SCAN puts the magnetic metals Cr, Fe and Co too low in energy beside many of their compounds, so one that has been made can seem unstable, most of all where that element is among its competing phases.", "r²SCAN can give a metal moments that are too large, or that the real one lacks, and can choose the wrong order."], "caution": "Some of these results are doubtful; see the notes after them.", "structure": {"cell": {"a": 8.752, "c": 2.86}, "sites": [["Nb", "4g", 0.1771, 0.6771, 0], ["Co", "2c", 0, 0.5, 0.5], ["Co", "8j", 0.068, 0.2216, 0.5], ["Zn", "2a", 0, 0, 0], ["B", "4g", 0.3791, 0.8791, 0]], "relaxed_in": "r²SCAN", "starting_structure": "a calculated one from the Alexandria database"}, "values": {"sites": {"Nb": {"Vzz_1e21_V_per_m2": 5.19, "asymmetry": 0.32, "isotope": "93Nb", "quadrupole_coupling_size_MHz": 40.2, "highest_NQR_line_MHz": 6.64}, "Co1": {"Vzz_1e21_V_per_m2": 2.14, "asymmetry": 0.76, "isotope": "59Co", "quadrupole_coupling_size_MHz": 21.8, "highest_NQR_line_MHz": 4.38}, "Co2": {"Vzz_1e21_V_per_m2": -1.55, "asymmetry": 0.56, "isotope": "59Co", "quadrupole_coupling_size_MHz": 15.8, "highest_NQR_line_MHz": 3.27}, "Zn": {"Vzz_1e21_V_per_m2": 2.18, "asymmetry": 0.0, "isotope": "67Zn", "quadrupole_coupling_size_MHz": 6.43, "highest_NQR_line_MHz": 1.93}, "B": {"Vzz_1e21_V_per_m2": -0.05, "asymmetry": 0.87, "Vzz_axis": "at right angles to c", "isotope": "11B", "quadrupole_coupling_size_MHz": 0.047, "highest_NQR_line_MHz": 0.026}}}, "ground_state": {"method": "r²SCAN", "program": "dft", "energy_above_hull_meV_per_atom": 54, "magnetic_order": "antiferromagnetic"}, "notes_on_the_results": {"notes": ["By Löwdin's projections, B's p orbital along the axis of Vzz holds 1.01 electrons, and the two across it 0.95 each on average. These counts move charge from anions to cations, so they compare only between sites with like neighbours, and to about 0.03 electron. In our tests an imbalance of under 0.2 electron followed the gradient poorly.", "Where the asymmetry is near 1, Vzz's sign and axis say little."]}, "run_times": {"this_property": ["r²SCAN single point with electric field gradients, 2 runs (40 atoms, spin-polarised): 98 s (175 k-points) and 2.6 min (250 k-points) on 16 vCPUs (AMD EPYC).", "r²SCAN single point (40 atoms, 192 k-points, spin-polarised): 2.7 min on 16 vCPUs (AMD EPYC).", "Together these used 1.9 vCPU-hours."]}}